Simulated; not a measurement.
{"formula": "LaAc(AsO4)2", "space_group": "I-4m2", "property": "electric field gradients and quadrupole couplings", "method": {"name": "r²SCAN", "program": "dft", "known_error": "In our tests on 74 crystals, 83 quadrupole couplings of various elements lay typically 10% from the measured ones, and within 25% four times in five, though small ones can be far off."}, "notes": ["The gradients are for atoms at rest. Vzz is the tensor's principal value of largest size. A coupling is the size of eQVzz/h, for the isotope's tabulated quadrupole moment Q (Stone, IAEA, INDC(NDS)-0833, 2021). A site's number counts its element's sites in the structure's order.", "We haven't compared a gradient at Ac with measurement, so the known error doesn't cover it.", "The values leave out spin–orbit coupling.", "The remaining notes are on the crystal's structure and ground state.", "The gap in r²SCAN is typically 20 to 30% too narrow, by our tests."], "values": {"sites": {"La": {"Vzz_1e21_V_per_m2": -7.51, "asymmetry": 0.0, "isotope": "139La", "quadrupole_coupling_size_MHz": 37.4, "highest_NQR_line_MHz": 8.02}, "Ac": {"Vzz_1e21_V_per_m2": -11.3, "asymmetry": 0.0}, "As1": {"Vzz_1e21_V_per_m2": -4.11, "asymmetry": 0.0, "Vzz_axis": "along c", "isotope": "75As", "quadrupole_coupling_size_MHz": 30.9, "highest_NQR_line_MHz": 15.5}, "As2": {"Vzz_1e21_V_per_m2": -2.4, "asymmetry": 0.0, "Vzz_axis": "along c", "isotope": "75As", "quadrupole_coupling_size_MHz": 18.1, "highest_NQR_line_MHz": 9.04}, "O1": {"Vzz_1e21_V_per_m2": 12.5, "asymmetry": 0.04, "isotope": "17O", "quadrupole_coupling_size_MHz": 7.74, "highest_NQR_line_MHz": 2.32}, "O2": {"Vzz_1e21_V_per_m2": 13.0, "asymmetry": 0.02, "isotope": "17O", "quadrupole_coupling_size_MHz": 8.03, "highest_NQR_line_MHz": 2.41}}}, "structure": {"cell": {"a": 7.493, "c": 6.647}, "sites": [["La", "2a", 0, 0, 0], ["Ac", "2c", 0, 0.5, 0.25], ["As", "2b", 0, 0, 0.5], ["As", "2d", 0, 0.5, 0.75], ["O", "8i", 0.1731, 0, 0.6631], ["O", "8i", 0.3222, 0, 0.0921]], "relaxed_in": "r²SCAN", "starting_structure": "a calculated one from the Alexandria database"}, "ground_state": {"method": "r²SCAN", "program": "dft", "energy_above_hull_meV_per_atom": 37, "magnetic_order": "none"}, "notes_on_the_results": {"notes": ["By Löwdin's projections, As1's p orbital along the axis of Vzz holds 0.66 electrons, and the two across it 0.66 each on average; As2's p orbital along the axis of Vzz holds 0.66 electrons, and the two across it 0.66 each on average. These counts move charge from anions to cations, so they compare only between sites with like neighbours, and to about 0.03 electron. In our tests an imbalance of under 0.2 electron followed the gradient poorly."]}, "run_times": {"this_property": ["r²SCAN single point with electric field gradients (12 atoms, 6×6×6 k-mesh): 27 s on 4 vCPUs (Intel Xeon).", "r²SCAN single point (12 atoms, 6×6×6 k-mesh): 35 s on 4 vCPUs (Intel Xeon).", "Together these used 4.1 vCPU-minutes."]}}